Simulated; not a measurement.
{"formula": "KH3Cl4", "space_group": "R-3c", "property": "spin–orbit splittings at the band edges", "method": {"name": "r²SCAN with spin–orbit coupling", "program": "dft", "known_error": "In our tests on 11 semiconductors with no atom heavier than tellurium, r²SCAN's split-off energies were typically 5% under the measured ones (in Carrier and Wei, arXiv:cond-mat/0403409), while its gaps are usually too narrow, and its spin splittings have had only one test against measurement (Sakano et al., arXiv:1205.3005)."}, "notes": ["The bands, and so the gap, were made self-consistent with spin–orbit coupling, with no atom moved.", "The crystal has an inversion, which with time reversal keeps every level twofold, so no band's spins are split.", "Coordinates of k are in the reciprocal axes of the conventional cell.", "The remaining notes are on the crystal's structure and ground state.", "The gap of a halide in r²SCAN is typically 25 to 35% too narrow, by our tests."], "values": {"r²SCAN_gap_without_the_coupling_eV": 6.39, "r²SCAN_gap_with_the_coupling_eV": 6.38, "valence_top_at": "near k = (0, 0, 0.25)", "conduction_bottom_at": "Γ", "valence_spin_splitting_meV": 0, "valence_spin_splitting_coefficient_α_eV_Å": 0, "conduction_spin_splitting_meV": 0, "conduction_spin_splitting_coefficient_α_eV_Å": 0}, "structure": {"cell": {"a": 9.597, "c": 12.838}, "sites": [["K", "6b", 0, 0, 0], ["H", "18e", 0.2056, 0, 0.25], ["Cl", "6a", 0, 0, 0.25], ["Cl", "18e", 0.3453, 0, 0.25]], "relaxed_in": "r²SCAN", "starting_structure": "a guess, made by putting other elements into another crystal's structure, and relaxing or resizing it with learned potentials"}, "ground_state": {"method": "r²SCAN", "program": "dft", "energy_above_hull_meV_per_atom": 0, "magnetic_order": "none"}, "notes_on_the_results": {"notes": ["Without the coupling, neither edge is a threefold level that lies clear of the other bands, so no split-off energy is given.", "The remaining notes are on the crystal's structure and ground state.", "The crystal's relaxation began in space group R3c with 16 atoms in the primitive cell, and ended within 0.03 Å of the higher symmetry of space group R-3c."]}, "run_times": {"this_property": ["r²SCAN+SOC single point with band energies (16 atoms, 32 k-points, with a search for the band edges over many further k-points): 12 s on 16 vCPUs (Intel Xeon)."]}}